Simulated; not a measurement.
{"material": "amorphous SiO₂/largely crystalline HfO₂ with an oxide layer of 75% Ti and 25% Nb", "family": "dipole layers between amorphous silica and largely crystalline hafnia", "design": {"dopant": "Ti", "codopant": "Nb", "share": 25}, "added_cations_1e14_per_cm2": {"Nb": 1.81, "Ti": 5.44}, "method": "Learned potentials made this structure. NEP89 quenched the two films, and PET-MAD relaxed them, and then, with every mass set to 25 u, melted the middle of the stack at 5000 K, held it at 3200 K for 4.5 ps, cooled it to 1400 K in 9 ps and then to 100 K, and relaxed it. r²SCAN at 500 eV (PAW, Γ point, dipole correction) then relaxed it for up to 12 steps, towards 0.12 eV/Å. Atoms tagged 0 stayed where the potentials put them, and those tagged 2 moved as one body. The undoped stacks' and crystalline oxides' values were calculated beforehand in the DFT code, with the same PAW files. A threshold shift is the vacuum step of a blank, which is the same stack with a layer of HfO₂, less this stack's.", "check_against_measurements": "This method missed its check: for six elements, differences between mean shifts were 0.32 V off, where 0.25 was allowed and predicting no change gives 0.44. That supports a large change's direction, and not its size. The other quantities are unchecked. No measured shift was compared for Nb. Measured with Ti alone, in other stacks: about +0.25 V for 1 nm of its oxide (Maeng et al., Applied Physics Letters 96, 082905, 2010).", "limits": "There is no silicon channel, gate metal or fixed charge, and the layer was put at the interface by hand. The potentials have no explicit long-range electrostatics. PET-MAD's energies favour large dipoles more than r²SCAN's do, so it probably exaggerates differences between layers. The slab's free faces can set its gap. The melt's height is fixed by an assumed volume for each oxide, which the added thickness mostly repeats.", "note": "This is one small glass. Its step scatters from glass to glass by 0.6 to 1.2 V, depending on the layer, so only the mean of many is a prediction. A state's shares are as the DFT code divides it among the atoms, and another division would give other shares.", "zero_of_the_shifts": "The blank only adds HfO₂ to HfO₂, which should shift nothing, yet its vacuum step lies 0.26 ± 0.05 V from that of the stack with no layer, for an unknown cause. So the zero of these shifts is unsure by about that much, and those from the blank were mostly more negative than the measured ones. This layer's mean shift is negative from the blank and positive from the stack with no layer, so the calculation doesn't show which way it moves a threshold.", "threshold_shift_of_all_cells_V": {"mean": -0.107, "standard_error": 0.066, "cells": 125, "mean_from_the_stack_with_no_layer": 0.155}, "r2SCAN": {"vacuum_step_hafnia_less_silica_eV": -1.232, "slab_gap_eV": 3.004, "highest_filled_state_shares": {"O": 0.94, "Si": 0.0, "Hf": 0.06, "Ti": 0.0, "Nb": 0.0}, "lowest_empty_state_shares": {"O": 0.22, "Si": 0.01, "Hf": 0.02, "Ti": 0.57, "Nb": 0.18}, "threshold_shift_V": 0.264, "largest_force_left_eV_per_angstrom": 0.064, "dopants": {"Nb": {"effective_coordination_number": 4.21, "oxygen_bond_angstrom": 1.883, "share_of_its_oxygens_on_Si": 0.11, "share_of_its_oxygens_on_Hf": 0.56}, "Ti": {"effective_coordination_number": 4.28, "oxygen_bond_angstrom": 1.864, "share_of_its_oxygens_on_Si": 0.57, "share_of_its_oxygens_on_Hf": 0.26}}, "Si_O_Si_bridges": 39, "oxygens_on_one_Si": 18, "O_O_bonds": 0}, "structure_from_the_learned_potentials": {"cell_angstrom": [10.5, 10.5, 29.0], "elements": "O O O Si O O Si O O Si Si Si O O Si Si O Si O Si O Si Si Si O O Si O Si O O O Si Si O O Si O O Si O O Si O O O O O O O O O O Si O Si Si O O Si O O O O O O O O Si O O O O Hf Hf O O O O O O O O Hf Hf O O Hf O O O Hf O O O O Hf Hf O O O O Hf O Hf O O O Hf O Hf Hf O O O O O Hf Hf Hf O O O Hf Hf O O Hf O Hf O O O Hf O Hf O O O O Hf O Hf O O O O O Ti O O O Nb Ti O O O O Ti Nb O O O Ti Ti O Ti O O", "tags": "0110111100111100010000100000110111010111101111010000110011100111100010102121122122212112121111111122221112222122121112211221221112222211211222111111111111111111111111111", "positions_angstrom": [[9.99, 1.163, 5.259], [6.736, 1.319, 10.814], [4.53, 7.831, 10.756], [6.334, 0.602, 7.048], [10.078, 8.084, 9.207], [6.429, 3.709, 13.014], [9.61, 6.645, 9.884], [0.752, 9.488, 11.527], [8.33, 4.993, 7.751], [7.31, 4.896, 9.015], [10.404, 1.68, 9.144], [4.226, 8.876, 9.588], [8.21, 9.623, 10.715], [0.355, 2.635, 10.399], [10.016, 8.405, 7.639], [2.273, 7.023, 6.869], [2.165, 5.665, 5.97], [6.432, 4.351, 14.535], [5.89, 4.426, 8.335], [10.462, 2.546, 6.048], [2.137, 4.033, 8.04], [7.879, 7.685, 5.825], [3.704, 4.056, 11.383], [8.198, 4.75, 6.134], [9.816, 9.944, 7.138], [5.176, 10.099, 6.496], [4.969, 8.501, 6.718], [7.59, 0.715, 6.03], [4.197, 1.036, 10.958], [8.016, 6.244, 9.718], [8.616, 7.689, 7.263], [1.038, 1.722, 12.89], [0.131, 2.767, 12.023], [5.392, 0.768, 13.854], [2.608, 6.528, 8.394], [7.506, 3.868, 10.273], [9.007, 10.452, 5.813], [0.364, 4.29, 12.507], [2.545, 4.654, 10.424], [7.655, 0.398, 9.842], [2.602, 0.714, 10.975], [3.49, 7.952, 6.274], [4.078, 8.726, 14.18], [4.743, 7.547, 13.258], [8.869, 1.367, 9.443], [4.734, 0.658, 12.4], [8.546, 9.016, 5.062], [9.761, 7.081, 11.424], [6.987, 0.029, 8.413], [0.841, 7.789, 6.918], [8.214, 6.169, 5.291], [1.482, 3.083, 5.687], [3.033, 3.774, 12.842], [4.142, 6.829, 11.948], [6.249, 7.796, 5.98], [5.566, 3.624, 6.936], [1.854, 5.231, 9.102], [5.244, 9.808, 14.531], [0.761, 0.315, 9.202], [2.477, 4.132, 6.455], [10.492, 2.224, 7.63], [4.343, 2.676, 10.757], [4.737, 10.414, 9.879], [2.599, 9.026, 9.492], [4.94, 4.598, 15.114], [5.664, 2.043, 7.248], [4.088, 3.887, 6.308], [4.992, 8.235, 8.307], [1.664, 10.074, 10.3], [6.736, 4.058, 5.887], [0.272, 5.58, 9.399], [9.41, 3.754, 5.704], [3.62, 0.445, 21.925], [1.842, 4.221, 19.416], [2.208, 5.702, 22.41], [6.636, 3.724, 18.755], [8.52, 4.897, 17.688], [8.828, 2.203, 23.889], [8.83, 9.199, 23.89], [7.526, 9.222, 20.363], [1.092, 0.452, 22.124], [6.344, 3.954, 22.125], [0.771, 9.203, 23.936], [5.092, 4.031, 19.789], [10.124, 0.452, 23.517], [2.011, 0.255, 18.067], [1.584, 5.156, 17.559], [2.209, 9.202, 22.41], [4.899, 1.707, 19.736], [8.829, 5.704, 23.892], [4.57, 1.865, 14.68], [8.497, 3.811, 19.499], [7.238, 0.207, 17.939], [4.808, 9.544, 19.709], [7.804, 5.632, 20.312], [2.005, 2.619, 16.085], [10.249, 5.952, 17.553], [3.231, 0.562, 19.757], [8.872, 7.446, 21.932], [3.578, 9.2, 23.883], [8.872, 0.448, 21.933], [0.77, 2.203, 23.937], [1.244, 8.84, 18.356], [3.632, 3.945, 18.563], [2.665, 6.587, 16.453], [6.344, 0.454, 22.124], [3.619, 3.949, 21.926], [1.091, 3.952, 22.122], [4.872, 7.452, 23.511], [9.842, 5.001, 15.625], [7.46, 9.203, 22.417], [2.207, 2.203, 22.409], [5.173, 6.06, 19.798], [6.018, 2.202, 23.938], [2.439, 5.842, 20.326], [10.363, 4.771, 19.365], [7.664, 2.044, 20.322], [4.871, 0.451, 23.51], [10.124, 3.952, 23.516], [3.352, 3.402, 14.813], [2.15, 2.247, 20.239], [1.094, 7.451, 22.123], [6.345, 7.454, 22.126], [4.013, 7.58, 19.908], [4.872, 3.952, 23.51], [6.019, 5.702, 23.938], [10.191, 7.558, 19.002], [6.498, 0.44, 19.751], [2.305, 5.318, 14.859], [7.459, 2.203, 22.416], [3.577, 2.2, 23.88], [3.579, 5.703, 23.881], [0.772, 5.701, 23.936], [10.124, 7.451, 23.515], [7.271, 3.371, 15.535], [8.355, 7.469, 19.831], [3.621, 7.448, 21.925], [9.738, 2.592, 17.759], [2.201, 9.188, 20.208], [8.869, 3.95, 21.933], [7.459, 5.703, 22.418], [6.018, 9.204, 23.938], [0.668, 1.358, 16.691], [0.995, 0.078, 15.176], [2.801, 9.479, 13.486], [4.721, 5.338, 11.571], [3.003, 7.671, 18.201], [7.558, 7.984, 18.076], [9.357, 8.826, 11.883], [0.236, 6.789, 13.86], [8.087, 10.107, 15.398], [7.328, 5.716, 14.436], [8.319, 9.422, 17.112], [1.437, 5.607, 13.228], [8.372, 8.07, 13.305], [9.003, 7.592, 16.108], [3.639, 7.982, 15.528], [6.96, 1.162, 13.578], [7.34, 2.798, 11.724], [8.921, 6.753, 14.495], [9.724, 10.226, 13.23], [10.062, 9.968, 17.619], [9.604, 1.989, 15.314], [1.216, 10.459, 13.416], [8.66, 0.864, 14.205], [0.992, 7.561, 16.711], [8.887, 3.59, 16.327], [9.045, 2.388, 12.386], [2.535, 6.643, 12.215]]}, "structure_after_r2SCAN": {"cell_angstrom": [10.5, 10.5, 29.0], "elements": "O O O Si O O Si O O Si Si Si O O Si Si O Si O Si O Si Si Si O O Si O Si O O O Si Si O O Si O O Si O O Si O O O O O O O O O O Si O Si Si O O Si O O O O O O O O Si O O O O Hf Hf O O O O O O O O Hf Hf O O Hf O O O Hf O O O O Hf Hf O O O O Hf O Hf O O O Hf O Hf Hf O O O O O Hf Hf Hf O O O Hf Hf O O Hf O Hf O O O Hf O Hf O O O O Hf O Hf O O O O O Ti O O O Nb Ti O O O O Ti Nb O O O Ti Ti O Ti O O", "tags": "0110111100111100010000100000110111010111101111010000110011100111100010102121122122212112121111111122221112222122121112211221221112222211211222111111111111111111111111111", "positions_angstrom": [[9.99, 1.163, 5.259], [6.723, 1.331, 10.772], [4.531, 7.905, 10.793], [6.334, 0.602, 7.048], [10.075, 8.089, 9.208], [6.492, 3.745, 12.932], [9.601, 6.656, 9.896], [0.782, 9.503, 11.5], [8.33, 4.993, 7.751], [7.31, 4.896, 9.015], [10.414, 1.716, 9.156], [4.235, 8.903, 9.584], [8.256, 9.67, 10.7], [0.375, 2.69, 10.395], [10.016, 8.405, 7.639], [2.273, 7.023, 6.869], [2.165, 5.665, 5.97], [6.638, 4.375, 14.449], [5.89, 4.426, 8.335], [10.462, 2.546, 6.048], [2.137, 4.033, 8.04], [7.879, 7.685, 5.825], [3.749, 4.099, 11.35], [8.198, 4.75, 6.134], [9.816, 9.944, 7.138], [5.176, 10.099, 6.496], [4.969, 8.501, 6.718], [7.59, 0.715, 6.03], [4.226, 1.072, 10.928], [8.01, 6.248, 9.719], [8.616, 7.689, 7.263], [1.122, 1.763, 12.849], [0.207, 2.823, 12.03], [5.469, 0.783, 13.802], [2.608, 6.528, 8.394], [7.553, 3.851, 10.242], [9.007, 10.452, 5.813], [0.455, 4.332, 12.559], [2.556, 4.669, 10.419], [7.668, 0.422, 9.824], [2.63, 0.734, 10.949], [3.49, 7.952, 6.274], [4.116, 8.716, 14.196], [4.791, 7.519, 13.296], [8.874, 1.413, 9.453], [4.732, 0.699, 12.382], [8.546, 9.016, 5.062], [9.731, 7.112, 11.439], [6.987, 0.029, 8.413], [0.841, 7.789, 6.918], [8.214, 6.169, 5.291], [1.482, 3.083, 5.687], [3.15, 3.826, 12.837], [4.18, 6.857, 11.959], [6.249, 7.796, 5.98], [5.566, 3.624, 6.936], [1.85, 5.235, 9.104], [5.281, 9.826, 14.494], [0.762, 0.347, 9.206], [2.477, 4.132, 6.455], [10.492, 2.224, 7.63], [4.357, 2.711, 10.716], [4.748, 10.442, 9.846], [2.61, 9.049, 9.46], [5.192, 4.663, 15.101], [5.664, 2.043, 7.248], [4.088, 3.887, 6.308], [4.992, 8.235, 8.307], [1.688, 10.101, 10.28], [6.736, 4.058, 5.887], [0.271, 5.59, 9.419], [9.41, 3.754, 5.704], [3.419, 0.919, 21.99], [1.481, 4.614, 19.438], [2.007, 6.176, 22.475], [6.28, 4.364, 18.926], [8.43, 4.861, 17.624], [8.627, 2.677, 23.955], [8.629, 9.673, 23.956], [7.377, 9.699, 20.413], [0.892, 0.926, 22.19], [6.143, 4.428, 22.19], [0.57, 9.677, 24.002], [4.667, 4.504, 19.902], [9.923, 0.926, 23.582], [2.012, 0.531, 18.089], [1.232, 5.453, 17.584], [2.008, 9.676, 22.476], [4.728, 2.141, 19.706], [8.628, 6.178, 23.958], [4.735, 1.92, 14.658], [8.108, 4.373, 19.618], [7.245, 0.594, 17.971], [4.689, 10.004, 19.76], [7.588, 6.204, 20.362], [2.276, 2.757, 16.016], [9.955, 6.284, 17.53], [3.084, 0.986, 19.809], [8.671, 7.92, 21.998], [3.378, 9.674, 23.948], [8.671, 0.922, 21.999], [0.569, 2.677, 24.003], [1.171, 9.11, 18.347], [3.335, 4.565, 18.53], [2.566, 6.732, 16.587], [6.144, 0.928, 22.19], [3.418, 4.423, 21.992], [0.89, 4.426, 22.187], [4.671, 7.926, 23.577], [9.859, 5.238, 15.635], [7.259, 9.677, 22.483], [2.006, 2.677, 22.475], [4.911, 6.488, 20.062], [5.817, 2.676, 24.004], [2.132, 6.186, 20.4], [10.027, 5.238, 19.441], [7.458, 2.525, 20.348], [4.67, 0.925, 23.576], [9.923, 4.426, 23.581], [3.599, 3.527, 14.767], [2.011, 2.698, 20.281], [0.892, 7.925, 22.189], [6.144, 7.928, 22.192], [3.874, 8.087, 19.995], [4.671, 4.426, 23.576], [5.818, 6.176, 24.004], [10.102, 7.953, 19.04], [6.373, 0.893, 19.735], [2.41, 5.424, 14.925], [7.258, 2.677, 22.482], [3.376, 2.674, 23.946], [3.378, 6.177, 23.947], [0.571, 6.175, 24.002], [9.923, 7.925, 23.581], [7.526, 3.361, 15.355], [8.298, 7.981, 19.918], [3.42, 7.922, 21.991], [10.211, 2.871, 17.569], [2.085, 9.575, 20.26], [8.668, 4.424, 21.999], [7.258, 6.177, 22.484], [5.817, 9.678, 24.003], [0.9, 1.55, 16.587], [1.205, 0.139, 15.141], [2.862, 9.426, 13.424], [4.761, 5.389, 11.499], [2.918, 7.945, 18.266], [7.52, 8.342, 18.121], [9.417, 8.892, 11.858], [0.279, 6.93, 13.871], [8.061, 10.29, 15.37], [7.505, 5.752, 14.269], [8.275, 9.766, 17.117], [1.491, 5.678, 13.326], [8.383, 8.249, 13.301], [8.909, 7.726, 16.141], [3.636, 8.013, 15.563], [7.027, 1.176, 13.44], [7.397, 2.781, 11.697], [8.958, 6.937, 14.464], [9.819, 10.295, 13.26], [10.043, 10.251, 17.536], [9.774, 2.055, 15.234], [1.331, 10.498, 13.4], [8.752, 0.999, 14.135], [0.942, 7.821, 16.735], [9.111, 3.698, 16.27], [9.117, 2.427, 12.395], [2.578, 6.645, 12.244]]}, "run_times": ["melt and quench of 2 cells with the learned potential PET-MAD, 64 runs (169 atoms): 2,472 to 5,498 s each on 4 vCPUs (AMD EPYC, Intel Xeon).", "r²SCAN relaxation, 127 runs (169 atoms): 113 to 826 s each on 16 vCPUs (AMD EPYC, Intel Xeon).", "HSE06 single point, 4 runs (169 atoms): 507 to 950 s each on 16 vCPUs (AMD EPYC, Intel Xeon)."]}